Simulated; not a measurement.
{"formula": "Fe2B", "space_group": "I4/mcm", "property": "Raman spectrum", "method": {"name": "harmonic modes at Γ, from force constants by displacements in r²SCAN", "program": "The DFT code, with our own scripts for the modes and their symmetries", "known_error": "In our tests on 8 metals, half of 23 measured Raman lines were met within 2.1%, but three were 13 to 15% off; none of those crystals had an imaginary mode at Γ."}, "notes": ["The lines' areas aren't calculated.", "Scattering by magnons is left out.", "The k-points can move a metal's low modes far: in our tests a denser mesh raised one by half in one metal, and made a large imaginary one real in another.", "The remaining notes are on the crystal's structure and ground state.", "r²SCAN can give a metal moments that are too large, or that the real one lacks, and can choose the wrong order."], "caution": "Some of these results are doubtful; see the notes after them.", "structure": {"cell": {"a": 5.095, "c": 4.231}, "sites": [["Fe", "8h", 0.1676, 0.6676, 0], ["B", "4a", 0, 0, 0.25]], "relaxed_in": "r²SCAN", "starting_structure": "a measured one from the Crystallography Open Database"}, "values": {"lines_allowed_by_symmetry": 5, "strongest_line_cm-1": null, "strongest_line_percent_of_area": null, "strongest_line_efficiency_1e-9_per_cm_per_sr": null, "total_efficiency_1e-9_per_cm_per_sr": null, "lines": null, "optical_modes_by_where_symmetry_allows_them": {"Raman": "A1g + B1g + B2g + 2Eg", "infrared": "A2u + 2Eu", "neither Raman nor infrared": "2A2g + B1u"}}, "ground_state": {"method": "r²SCAN", "program": "dft", "energy_above_hull_meV_per_atom": 0, "magnetic_order": "ferromagnetic"}, "notes_on_the_results": {"notes": ["In r²SCAN the crystal has no gap, so any laser would be in resonance.", "An imaginary frequency means that in r²SCAN the crystal would distort along that vibration. Moving the atoms along the vibration at 136i cm⁻¹ would lower the space group to I4/m.", "An imaginary mode, A2g at 136i cm⁻¹, isn't Raman-active, and so isn't among the lines.", "Its harmonic spectrum, by frozen waves, has a mode of 124i cm⁻¹ at Γ, so the crystal may distort at 0 K, and all of this is for the undistorted structure. r²SCAN can invent an imaginary mode in a magnetic metal: in our test it gave a stable ferromagnet (hcp Co) a large one, in two programs. In those waves only one wavevector has an imaginary mode, as in that test, so it may well be invented, and no frequency here counts as a value.", "The remaining notes are on the crystal's structure and ground state.", "Learned potentials relaxed some other structures of this formula and put them higher, and DFT didn't calculate them, so one may still be lower."]}, "run_times": {"this_property": ["r²SCAN finite-difference Γ-point phonons with their ground state (6 atoms, 12×12×12 k-mesh, spin-polarised): 2.2 min on 16 vCPUs (Intel Xeon)."]}}